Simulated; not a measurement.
{"formula": "SrO2", "space_group": "Pnma", "property": "shifts of the vibrations at Γ with pressure", "method": {"name": "harmonic modes at Γ, from force constants by perturbation theory in r²SCAN, in cells with 2% less and more volume, with the shape and atoms relaxed", "program": "The DFT code, with our own scripts for the modes and their slopes", "known_error": "In our tests on 14 insulators without moments, half of 62 measured slopes, all under 10 cm⁻¹ per GPa, were met within 0.4, and nine in ten within 1.1."}, "notes": ["A Grüneisen parameter is −d ln ν/d ln V, and a slope is that times the frequency over the bulk modulus, both at zero pressure and 0 K.", "Under 50 cm⁻¹ neither a Grüneisen parameter nor a slope counts as a value, since a small error in the forces can change them much.", "In our tests, two codes' Grüneisen parameters differed by up to 0.15 for lines above 170 cm⁻¹, and mostly by up to 0.4 for those from 90 to 150, and none under 90 was compared. For a line near 90 cm⁻¹ that pressure softens fast, they were −5.9 and −4.4.", "Polar modes are taken at their transverse frequencies.", "Wavevectors q are in the reciprocal axes of the conventional cell.", "The remaining notes are on the crystal's structure and ground state.", "The crystal's structure is within 0.1 Å of space group Immm.", "The gap in r²SCAN is typically 20 to 30% too narrow, by our tests."], "caution": "Some of these results are doubtful; see the notes after them.", "values": {"highest_mode_slope_cm-1_per_GPa": 7.4, "highest_mode_gruneisen_parameter": 0.59, "least_gruneisen_parameter_of_modes_from_50_cm-1": null, "modes": [{"frequency_cm-1": 24, "symmetry": "Ag", "allowed_in": "Raman", "gruneisen_parameter": null, "slope_cm-1_per_GPa": null, "kinetic_energy_and_motion": "Sr 56%, O 44%"}, {"frequency_cm-1": 31, "symmetry": "B3u", "allowed_in": "infrared", "gruneisen_parameter": null, "slope_cm-1_per_GPa": null, "kinetic_energy_and_motion": "Sr 58%, O 42%"}, {"frequency_cm-1": 118, "symmetry": "Au", "allowed_in": "neither Raman nor infrared", "gruneisen_parameter": 0.1, "slope_cm-1_per_GPa": 0.1, "kinetic_energy_and_motion": "Sr 85%"}, {"frequency_cm-1": 119, "symmetry": "B3g", "allowed_in": "Raman", "gruneisen_parameter": 0.2, "slope_cm-1_per_GPa": 0.3, "kinetic_energy_and_motion": "Sr 85%"}, {"frequency_cm-1": 130, "symmetry": "Ag", "allowed_in": "Raman", "gruneisen_parameter": 0.2, "slope_cm-1_per_GPa": 0.4, "kinetic_energy_and_motion": "Sr 91%"}, {"frequency_cm-1": 132, "symmetry": "B2g", "allowed_in": "Raman", "gruneisen_parameter": null, "slope_cm-1_per_GPa": null, "kinetic_energy_and_motion": "O 63%, Sr 37%; shifts O₂ groups"}, {"frequency_cm-1": 145, "symmetry": "B1u", "allowed_in": "infrared", "gruneisen_parameter": null, "slope_cm-1_per_GPa": null, "kinetic_energy_and_motion": "O 97%; turns O₂ groups"}, {"frequency_cm-1": 146, "symmetry": "B2g", "allowed_in": "Raman", "gruneisen_parameter": 2.9, "slope_cm-1_per_GPa": 5.9, "kinetic_energy_and_motion": "Sr 64%, O 36%"}, {"frequency_cm-1": 162, "symmetry": "B1g", "allowed_in": "Raman", "gruneisen_parameter": 0.4, "slope_cm-1_per_GPa": 1.0, "kinetic_energy_and_motion": "Sr 94%"}, {"frequency_cm-1": 166, "symmetry": "B1u", "allowed_in": "infrared", "gruneisen_parameter": null, "slope_cm-1_per_GPa": null, "kinetic_energy_and_motion": "Sr 78%, O 22%"}, {"frequency_cm-1": 168, "symmetry": "B2g", "allowed_in": "Raman", "gruneisen_parameter": 0.5, "slope_cm-1_per_GPa": 1.3, "kinetic_energy_and_motion": "Sr 87%"}, {"frequency_cm-1": 170, "symmetry": "Ag", "allowed_in": "Raman", "gruneisen_parameter": null, "slope_cm-1_per_GPa": null, "kinetic_energy_and_motion": "O 61%, Sr 39%"}, {"frequency_cm-1": 171, "symmetry": "B3u", "allowed_in": "infrared", "gruneisen_parameter": 2.73, "slope_cm-1_per_GPa": 6.7, "kinetic_energy_and_motion": "O 62%, Sr 38%"}, {"frequency_cm-1": 191, "symmetry": "B1u", "allowed_in": "infrared", "gruneisen_parameter": 3.93, "slope_cm-1_per_GPa": 10.7, "kinetic_energy_and_motion": "O 63%, Sr 37%; shifts O₂ groups"}, {"frequency_cm-1": 199, "symmetry": "B3u", "allowed_in": "infrared", "gruneisen_parameter": null, "slope_cm-1_per_GPa": null, "kinetic_energy_and_motion": "O 93%"}, {"frequency_cm-1": 205, "symmetry": "Ag", "allowed_in": "Raman", "gruneisen_parameter": null, "slope_cm-1_per_GPa": null, "kinetic_energy_and_motion": "O 96%; turns O₂ groups"}, {"frequency_cm-1": 222, "symmetry": "B2g", "allowed_in": "Raman", "gruneisen_parameter": null, "slope_cm-1_per_GPa": null, "kinetic_energy_and_motion": "O 95%; turns O₂ groups"}, {"frequency_cm-1": 235, "symmetry": "B3u", "allowed_in": "infrared", "gruneisen_parameter": 4.6, "slope_cm-1_per_GPa": 15.5, "kinetic_energy_and_motion": "O 75%, Sr 25%; shifts O₂ groups"}, {"frequency_cm-1": 258, "symmetry": "B2u", "allowed_in": "infrared", "gruneisen_parameter": 1.38, "slope_cm-1_per_GPa": 5.1, "kinetic_energy_and_motion": "O 73%, Sr 27%; shifts O₂ groups"}, {"frequency_cm-1": 269, "symmetry": "Ag", "allowed_in": "Raman", "gruneisen_parameter": 2.67, "slope_cm-1_per_GPa": 10.2, "kinetic_energy_and_motion": "O 91%; shifts O₂ groups"}, {"frequency_cm-1": 280, "symmetry": "Au", "allowed_in": "neither Raman nor infrared", "gruneisen_parameter": null, "slope_cm-1_per_GPa": null, "kinetic_energy_and_motion": "O 91%"}, {"frequency_cm-1": 283, "symmetry": "B3g", "allowed_in": "Raman", "gruneisen_parameter": 1.34, "slope_cm-1_per_GPa": 5.4, "kinetic_energy_and_motion": "O 85%; shifts O₂ groups"}, {"frequency_cm-1": 287, "symmetry": "Au", "allowed_in": "neither Raman nor infrared", "gruneisen_parameter": 2.13, "slope_cm-1_per_GPa": 8.7, "kinetic_energy_and_motion": "O 94%; turns O₂ groups"}, {"frequency_cm-1": 308, "symmetry": "B1g", "allowed_in": "Raman", "gruneisen_parameter": 1.1, "slope_cm-1_per_GPa": 4.8, "kinetic_energy_and_motion": "O 94%; shifts O₂ groups"}, {"frequency_cm-1": 311, "symmetry": "B1g", "allowed_in": "Raman", "gruneisen_parameter": 0.76, "slope_cm-1_per_GPa": 3.4, "kinetic_energy_and_motion": "O 100%; turns O₂ groups"}, {"frequency_cm-1": 312, "symmetry": "B2u", "allowed_in": "infrared", "gruneisen_parameter": 1.24, "slope_cm-1_per_GPa": 5.5, "kinetic_energy_and_motion": "O 100%; turns O₂ groups"}, {"frequency_cm-1": 326, "symmetry": "B1u", "allowed_in": "infrared", "gruneisen_parameter": 1.53, "slope_cm-1_per_GPa": 7.1, "kinetic_energy_and_motion": "O 92%; shifts O₂ groups"}, {"frequency_cm-1": 326, "symmetry": "B2g", "allowed_in": "Raman", "gruneisen_parameter": 1.54, "slope_cm-1_per_GPa": 7.2, "kinetic_energy_and_motion": "O 92%; shifts O₂ groups"}, {"frequency_cm-1": 336, "symmetry": "B3g", "allowed_in": "Raman", "gruneisen_parameter": 0.72, "slope_cm-1_per_GPa": 3.5, "kinetic_energy_and_motion": "O 100%; turns O₂ groups"}, {"frequency_cm-1": 881, "symmetry": "B1u", "allowed_in": "infrared", "gruneisen_parameter": 0.58, "slope_cm-1_per_GPa": 7.2, "kinetic_energy_and_motion": "O 100%; stretches O–O"}, {"frequency_cm-1": 881, "symmetry": "B2g", "allowed_in": "Raman", "gruneisen_parameter": 0.6, "slope_cm-1_per_GPa": 7.6, "kinetic_energy_and_motion": "O 100%; stretches O–O"}, {"frequency_cm-1": 883, "symmetry": "Ag", "allowed_in": "Raman", "gruneisen_parameter": 0.61, "slope_cm-1_per_GPa": 7.7, "kinetic_energy_and_motion": "O 100%; stretches O–O"}, {"frequency_cm-1": 884, "symmetry": "B3u", "allowed_in": "infrared", "gruneisen_parameter": 0.59, "slope_cm-1_per_GPa": 7.4, "kinetic_energy_and_motion": "O 100%; stretches O–O"}], "bulk_modulus_GPa": 70, "percent_change_of_axes_for_1_percent_of_volume": {"a": 0.32, "b": 0.19, "c": 0.49}}, "structure": {"cell": {"a": 8.462, "b": 4.896, "c": 4.402}, "sites": [["Sr", "4c", 0.125, 0.25, 0.2427], ["O", "4c", 0.3705, 0.25, 0.574], ["O", "4c", 0.3798, 0.25, 0.9135]], "relaxed_in": "r²SCAN", "starting_structure": "a calculated one from the Materials Project"}, "ground_state": {"method": "r²SCAN", "program": "dft", "energy_above_hull_meV_per_atom": 23, "magnetic_order": "none"}, "notes_on_the_results": {"notes": ["The lines at 24, 31, 132, 145, 166, 170, 199, 205, 222 and 280 cm⁻¹ move too unevenly on the two sides to have a single slope. Squeezing and stretching give Grüneisen parameters of 177.77 and −58.78 at 24 cm⁻¹; 154.45 and −22.59 at 31 cm⁻¹; 2.11 and 0.33 at 132 cm⁻¹; 8.00 and −2.80 at 145 cm⁻¹; −0.74 and 0.35 at 166 cm⁻¹; 2.97 and 1.08 at 170 cm⁻¹; 1.49 and −1.06 at 199 cm⁻¹; 5.63 and 0.85 at 205 cm⁻¹; 5.36 and 0.31 at 222 cm⁻¹; 0.12 and 0.73 at 280 cm⁻¹. Any other figure for such a line is the mean of the two sides', and counts as no value.", "Its harmonic spectrum, by frozen waves, has a mode of 26i cm⁻¹ at q = (1/2, 0, 0), so the crystal may distort at 0 K, and all of this is for the undistorted structure.", "The remaining notes are on the crystal's structure and ground state.", "The crystal's relaxation moved far from the starting structure.", "The crystal lies 23 meV per atom above another structure of this formula, one from OQMD in space group C2/c.", "Another structure of this formula, a measured one (COD 1010114) in space group I4/mmm, lies 13 meV per atom below the crystal."]}, "run_times": {"this_property": ["r²SCAN relaxation in a fixed cell, 8 runs (12 atoms, 216 k-points): from 7 s (1 step) to 19 s (6 steps) on 16 vCPUs (AMD EPYC), summing to 94 s.", "r²SCAN DFPT Γ-point phonons with their ground state, 3 runs (12 atoms, 72 k-points): 16 to 17 s each on 16 vCPUs (AMD EPYC), summing to 50 s.", "Together these used 38 vCPU-minutes."]}}